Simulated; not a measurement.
{"formula": "SrIr2Sn2", "space_group": "I4/mmm", "property": "orbital make-up of the electronic states", "method": {"name": "r²SCAN, with Löwdin's projections of the states", "program": "our DFT code", "known_error": "In our tests on 61 crystals, our DFT code and VASP agreed within 0.05 eV on a centre and 1 point on a share nine times in ten, but another choice of orbitals often changes a share by 10 to 60% of itself, and typically moves a centre by 0.1 eV, or by 0.3 for an early metal's d and 0.7 for a metal's p."}, "notes": ["Our DFT code projects the states on free atoms' orbitals, made orthogonal by Löwdin's method, and our own script averages over energy, so counts and shares are approximate.", "A shell's centre is the mean energy of the middle 80% of its filled states, over all its element's atoms, and its marks are the means around their 10% and 90% points. Its count includes its share of the bonds, so a formally empty shell has one too.", "Energies are from the Fermi level, and states are counted down to −12 eV, or −17 for Sn 5s and Sn 5p. A shell may have gaps between its marks, so its centre is a mean and needn't be a level. Weight in a distant band can pull a mark far out, and the centre too.", "Densities of states are of both spins, and are converged to about 5%, except beside narrow peaks and in dips. Those at the Fermi level are averaged over about 0.1 eV, so beside a steep edge they take in its tail.", "The rest of the states lies in shells that aren't named, such as most elements' outer s, or in no orbital, as between the atoms. Most metals' empty p shells aren't projected on, so their neighbours' counts and shares take in part of that weight.", "The empty d shell of Sr is projected on for the shares, and not for the counts.", "The d shell of Sr is wide enough to take in part of the neighbours' states, so its weight at the Fermi level can be too high.", "These states are calculated without spin–orbit coupling, which would split Ir 5d and Sn 5p."], "values": {"filled_shells": {"Ir 5d": {"electrons_per_atom": 8.2, "centre_eV": -2.68, "lower_mark_eV": -4.6, "upper_mark_eV": -1.2}, "Sn 5s": {"electrons_per_atom": 1.5, "centre_eV": -8.15, "lower_mark_eV": -9.7, "upper_mark_eV": -2.8}, "Sn 5p": {"electrons_per_atom": 3.0, "centre_eV": -3.53, "lower_mark_eV": -5.9, "upper_mark_eV": -1.1}}, "states_at_the_fermi_level_per_eV_per_atom": 0.28, "mean_states_per_eV_per_atom_in_ranges_from_the_fermi_level": {"−1.5 to 0 eV": 0.53, "−0.3 to 0 eV": 0.28, "0 to 0.3 eV": 0.31, "0 to 1.5 eV": 0.54}, "shares_at_the_fermi_level_percent": {"Ir 5d": 40, "Sn 5p": 26, "Sr 4d": 17, "Sn 5s": 5, "the rest": 13}, "states_at_the_fermi_level_per_eV_per_atom_of_its_element": {"Sr 4d": 0.23, "Ir 5d": 0.28, "Sn 5s": 0.034, "Sn 5p": 0.18}}, "structure": {"cell": {"a": 4.428, "c": 11.51}, "sites": [["Sr", "2a", 0, 0, 0], ["Ir", "4d", 0, 0.5, 0.25], ["Sn", "4e", 0, 0, 0.3703]], "relaxed_in": "r²SCAN", "starting_structure": "a calculated one from the Open Quantum Materials Database"}, "ground_state": {"method": "r²SCAN", "program": "our DFT code", "energy_above_hull_meV_per_atom": 49, "magnetic_order": "none"}, "notes_on_the_results": {"notes": ["Within 1.5 eV of the Fermi level the density of states, per eV and atom and averaged over about 0.1 eV, is highest (1.26) at −1.45 eV. Within 1.5 eV of the Fermi level it is lowest (0.27) at −0.10 eV.", "The remaining notes are on the crystal's structure and ground state.", "The crystal lies 49 meV per atom above another structure of this formula, one from OQMD in space group P4/nmm."]}, "run_times": {"this_property": ["Our DFT code, r²SCAN single point with density of states, 2 runs (5 atoms, 9×9×9 k-mesh, 16×16×16 k-mesh for the density of states): 49 to 55 s each on 4 vCPUs (Intel Xeon).", "Of these, the runs added for the analysis of the shells (methods run: r²SCAN) used 3.7 vCPU-minutes.", "Of these, the runs added for the analysis of the Fermi level (methods run: r²SCAN) used 3.3 vCPU-minutes.", "A calculation may also rest on runs that weren't added for it."]}}